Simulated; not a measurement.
{"step": "Zn(acac)* → Zn* + acac*", "abbreviations": {"acac": "acetylacetonate, C5H7O2"}, "face": "Rh(111)", "about": "Part of a network of reactions for the thermal atomic layer deposition of Rh on itself. The slab was cut from the crystal at rev-vdW-DF2's lattice (a = 3.811 Å), and is 6.6 Å thick, with its lowest 50% of atoms held. In rev-vdW-DF2's tests of this slab with Cl, CO and an adatom, a finer k-mesh than the energies' moved an energy of adsorption by up to 0.01 eV (0.6%), a wider cell (where the site was the same) by 0.04 eV (2.1%), and more held layers by 0.06 eV (3.0%), where the percentages are of those energies' mean size. The clean slab has no moment in rev-vdW-DF2, but r²SCAN+rVV10 has a magnetic state that is 3 meV an atom lower, which isn't used.", "method": "Plane-wave PAW DFT in our DFT code. rev-vdW-DF2 made the structures and vibrations, from starts that learned potentials proposed, and r²SCAN+rVV10, optB88-vdW and RPBE are single points on those structures. optB88-vdW is close kin to rev-vdW-DF2, so their agreement shows little, and RPBE has no dispersion, so it binds large fragments too weakly. A star marks what is adsorbed. Each fragment is alone in its cell on a clean face, where a film that grows is crowded and rough. Energies are electronic, with no zero-point energy unless they say so. The slab is Rh64, with its lowest 32 atoms held, in a cell of 1.01 nm² by 25 Å, with a dipole correction. Its k-mesh is 2×2 shifted for structures and 3×3 shifted for energies, which are extrapolated from a Gaussian smearing of 0.2 eV. Each energy had a search for lower electronic states. rev-vdW-DF2's also tested for a magnet, and the other methods have spin only where it found one. Wavenumbers are with the slab held still, so by the reduced mass the stretch of a bond to one of its atoms is too low, by up to about half where that atom is much the lighter. Reactants and products are each at their lowest found, and apart, from runs that aren't among those timed here. Atoms count as bonded within 1.22 times the sum of their covalent radii plus 0.1 Å, and hollows of different stacking aren't told apart.", "search": "The learned potential PET-MAD began 32 scans, and refined the lowest, which it also tried at 24 other places. Another learned potential climbed from 32 copies of the lowest tops. DFT tried 5 of the lowest paths, and a lower one may exist. Moves between sites and conformers are taken to be faster than the step. One calculator jumped between all these structures, which is the likely cause of any warning on its trajectory's energy.", "known_errors": ["Against 15 barriers of small molecules on Ru, Rh, Ir and NiAl, derived from measurements (three are those of functionals that match molecular beams, one of them RPBE), the mean absolute error was 0.41 eV (46% of the mean size) in rev-vdW-DF2, 0.50 (55%) in r²SCAN+rVV10, 0.35 (39%) in optB88-vdW and 0.16 (18%) in RPBE. On average rev-vdW-DF2 put the 7 from the gas 0.56 eV (77%) too low, the 5 splittings on the surface 0.29 eV (31%) too low and the 3 recombinations 0.28 eV (22%) too high. In rev-vdW-DF2, 29 differences between them of over 0.2 eV (0.87 on average) were 58% off, and 86% had the right sign. So rev-vdW-DF2 missed our pass mark (0.2 eV and 25%, with differences under 50% off and 85% right in sign). RPBE met it. Trends between faces are barely tested. No measured case had a halogen, a precursor or a large ligand, or was on Mo or a silicide.", "In all 26 whole reactions that were checked against tabulated enthalpies (of metal halides, carbonyls and RuO₄), all four methods put the way from the gaseous precursor to the film too far uphill, by a mean 1.6 to 1.9 eV a molecule (47% to 57% of the mean size). Their spread doesn't show this error, and how it's shared among the steps is unknown.", "A random 162 steps were searched again on PET-MAD alone, about three times as hard and from another seed. In rev-vdW-DF2 its top was over 0.1 eV lower (about 14% of a typical barrier) in 24, and that much higher in 11. Only 10 of the lower ones were converged saddles that lead to the products, and those were at most 0.5 eV lower.", "As a test of the program alone, VASP made r²SCAN+rVV10 single points on the same structures for 1099 steps of smaller fragments without spin. Its barriers differed from our DFT code's by a mean 0.004 eV (0.6% of their mean size), and by at most 0.03."], "outcome": "The top is a saddle that was converged on DFT's forces, with a negative curvature along its mode. DFT relaxations from its two sides gave the structures before and after it. Those could stop at 0.05 eV/Å, so either may be a shelf and no true minimum.", "top_above_the_reactants_eV": {"rev-vdW-DF2": 0.36, "r²SCAN+rVV10": 0.49, "optB88-vdW": 0.43, "RPBE": 0.6, "range": "0.24 eV, 51% of their mean size (0.13 eV without RPBE)"}, "reaction_energy_eV": {"rev-vdW-DF2": 0.03, "r²SCAN+rVV10": 0.13, "optB88-vdW": 0.08, "RPBE": 0.26, "range": "0.23 eV, 184% of their mean size (0.10 eV without RPBE)", "signs": "too near zero to tell"}, "rates": {"about": "By transition-state theory, at kT/h over the highest in free energy of the top and the two sides, with no tunnelling, diffusion or count of equivalent paths. Where two fragments meet, a constant is per site, and is to be multiplied by both coverages. The adsorbate's atoms vibrate harmonically on a rigid slab, with imaginary modes and those under 50 cm⁻¹ raised to that, which understates the entropy of what is loosely bound.", "°C": [200, 300, 400], "forward": {"rev-vdW-DF2_zero_point_change_to_the_top_eV": -0.05, "rev-vdW-DF2_prefactor_over_the_top_at_300_°C_per_s": "1.5e+12", "log10_rate_constant_per_s": {"rev-vdW-DF2": [8.9, 9.5, 9.9], "r²SCAN+rVV10": [7.6, 8.4, 9.0], "optB88-vdW": [8.1, 8.8, 9.4], "RPBE": [6.3, 7.3, 8.1], "range": [2.6, 2.2, 1.8], "range_without_RPBE": [1.3, 1.1, 0.9]}}, "backward": {"rev-vdW-DF2_zero_point_change_to_the_top_eV": -0.04, "rev-vdW-DF2_prefactor_over_the_top_at_300_°C_per_s": "3.2e+12", "log10_rate_constant_per_s": {"rev-vdW-DF2": [9.4, 10.0, 10.4], "r²SCAN+rVV10": [9.1, 9.8, 10.2], "optB88-vdW": [9.2, 9.8, 10.2], "RPBE": [9.2, 9.8, 10.2], "range": [0.3, 0.2, 0.2], "range_without_RPBE": [0.3, 0.2, 0.2]}}}, "in_rev-vdW-DF2": {"apart": {"Zn(acac)*": "Zn to 3 Rh; C to 1 Rh (×2); O to 1 Rh", "Zn*": "Zn to 3 Rh", "acac*": "C to 1 Rh (×3); O to 2 Rh; O to 1 Rh"}, "along_the_path": {"before": {"eV_against_the_top_on_the_structures_mesh": -0.02, "parting_Zn1–O7_Å": 2.31, "bonded": "Zn to 3 Rh; C to 1 Rh (×2); O to 1 Rh (×2); C to 2 Rh"}, "top": {"eV_against_the_top_on_the_structures_mesh": 0.0, "parting_Zn1–O7_Å": 2.79, "bonded": "Zn to 3 Rh; C to 1 Rh (×2); O to 1 Rh (×2); C to 2 Rh"}, "after": {"eV_against_the_top_on_the_structures_mesh": -0.08, "parting_Zn1–O7_Å": 3.68, "bonded": "Zn to 3 Rh; C to 1 Rh (×2); O to 1 Rh (×2); C to 2 Rh"}}, "at_the_top": {"bonds_to_the_slab_Å": {"Zn1–Rh(s)": [2.47, 2.48, 2.9], "C6–Rh(s)": [2.16], "O7–Rh(s)": [2.09], "C8–Rh(s)": [2.22, 2.52], "C10–Rh(s)": [2.19], "O15–Rh(s)": [2.06]}, "own_bonds_Å": {"C2–C6": 1.51, "C6–O7": 1.34, "C6–C8": 1.48, "C8–C10": 1.48, "C10–C11": 1.51, "C10–O15": 1.33}, "bader_charge_e": -0.42, "bader_charges_e": {"Zn1": 0.38, "C2": 0.02, "C6": 0.58, "O7": -1.03, "C8": -0.17, "C10": 0.59, "C11": 0.02, "O15": -1.0}, "work_function_eV": {"clean": 5.43, "with_it": 4.54}, "d_band_centre_of_the_bonded_atoms_when_clean_eV": -1.77, "largest_move_of_a_slab_atom_Å": 0.12, "wavenumbers_cm-1": "27i 89 102 104 110 148 163 169 194 210 218 270 282 297 364 417 447 517 542 567 734 850 890 946 976 977 988 1089 1153 1203 1212 1265 1337 1339 1407 1409 1416 1418 2750 2909 2911 2974 2986 3021 3044", "structure_Å": "Zn1 0.00 0.00 2.04; C2 -0.37 4.98 3.02; H3 0.69 5.13 2.77; H4 -0.43 4.62 4.07; H5 -0.90 5.94 2.94; C6 -0.97 3.93 2.12; O7 -0.29 2.78 2.09; C8 -2.42 3.87 1.86; H9 -2.82 2.84 2.05; C10 -3.42 4.94 2.11; C11 -4.53 4.66 3.09; H12 -5.38 5.35 2.92; H13 -4.15 4.83 4.12; H14 -4.89 3.63 3.02; O15 -3.04 6.22 2.04; Rh(s) 1.41 -0.19 0.01; Rh(s) 0.01 2.17 0.11; Rh(s) -1.41 -0.21 0.00; Rh(s) -1.28 4.47 0.06; Rh(s) -4.07 4.50 0.07; Rh(s) -2.69 6.81 0.10"}}, "run_times": ["a search for a fragment's poses with the learned potential PET-MAD (79 atoms): 864 s on 16 vCPUs (Intel Xeon).", "a search for a step's saddles with the learned potential PET-MAD (79 atoms): 576 s on 16 vCPUs (AMD EPYC).", "rev-vdW-DF2 search for a saddle and its ends in our DFT code, with the learned potential PET-MAD choosing the steps, 2 runs (79 atoms): 432 to 810 s each on 16 vCPUs (AMD EPYC, Intel Xeon).", "rev-vdW-DF2 relaxation of a slab in our DFT code (64 atoms): 27 s on 16 vCPUs (AMD EPYC).", "rev-vdW-DF2 single point on a slab in our DFT code, with a search for lower electronic states, 3 runs (64 to 79 atoms): 18 to 309 s each on 16 vCPUs (AMD EPYC).", "r²SCAN+rVV10 single point on a slab in our DFT code, with a search for lower electronic states, 2 runs (64 to 79 atoms): 101 to 229 s each on 16 vCPUs (AMD EPYC, Intel Xeon).", "optB88-vdW single point on a slab in our DFT code, with a search for lower electronic states, 2 runs (64 to 79 atoms): 40 to 70 s each on 16 vCPUs (AMD EPYC).", "RPBE single point on a slab in our DFT code, with a search for lower electronic states, 2 runs (64 to 79 atoms): 29 to 53 s each on 16 vCPUs (AMD EPYC).", "searches for saddles and their ends with a learned potential, and not DFT (79 atoms): 25 s on one shared H100.", "rev-vdW-DF2 force constants of an adsorbate by finite differences in our DFT code, 3 runs (79 atoms): 410 to 623 s each on 16 vCPUs (AMD EPYC, Intel Xeon)."]}